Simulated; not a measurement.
{"guest": "Rh", "face": "Mo₃Si(110)", "about": "Rh in place of Si, from the face inwards. That bears on whether it gathers at the face of a growing film of Mo3Si, or is buried in it. The face was cut from the crystal with a = 4.89 Å, with Si outermost.", "method": "Plane-wave PAW DFT in VASP 6.6.1, with its usual datasets at 450 eV. rev-vdW-DF2 made the structures, from the proposals of the learned potential PET-MAD. RPBE, BEEF-vdW and r²SCAN+rVV10 are single points on those, with all lengths scaled to each one's own lattice. The face is an ideal one, in a small cell with no other defect, and energies are electronic unless they say otherwise. The slab is Mo36Si16, 10.1 Å thick with its lowest 16 atoms held, in a cell of 0.68 nm² by 23.9 Å. Its k-mesh is 3×3 for structures and 4×4 shifted for energies, which are extrapolated from a Gaussian smearing of 0.2 eV, and have a dipole correction. The slab's runs have no spin, and each state was tested for a magnet from one start in rev-vdW-DF2. Against rev-vdW-DF2's, lengths are +0.8% in RPBE, +0.4% in BEEF-vdW, -0.2% in r²SCAN+rVV10. The guest is counted from solid Rh, and the atom that it replaces from solid Si, which needn't be in equilibrium with this compound.", "search": "One Si atom was replaced in each of 2 of its planes. At each site, PET-MAD relaxed 32 starts up to 1.5 Å off the site, and DFT the lowest one or two that stayed within 2.4 Å of it and left the other atoms on theirs. Any structure in which whole planes of the film had slid was set aside, even if lower, since these values are for the unfaulted film. The guest may be lower between the atoms, on top of the face, or where a neighbour has filled the site, none of which is sought here, and nor is any barrier.", "known_errors": ["Our check against measurements, mostly quoted ones, had only lone atoms in pure metals, with no halogen and only two on a lattice site. It added the interstitials' zero-point energies. For the deepest H's energy against the enthalpy of solution in the bulk, in 14 cases (H), rev-vdW-DF2 was off by a mean 0.11 eV (24% of their mean size), and by 21% in the changes between them, which met our mark. The first figure is 42% in RPBE, 52% in BEEF-vdW and 23% in r²SCAN+rVV10. For the face's state against the deepest, beside the enthalpy of segregation, in 15 cases (C, S, Si and H), rev-vdW-DF2 was off by a mean 0.29 eV (23% of their mean size), and by 56% in the changes between them, which missed our mark. The first figure is 25% in RPBE, 25% in BEEF-vdW and 30% in r²SCAN+rVV10. Those on a lattice site were off by 0.70 eV (50%) and 0.75 eV (79%), against measurements that we had marked beforehand as weak.", "In random samples, the differences between a case's states and tops moved by a mean 0.01 eV (1% of their mean size) and at most 0.10 eV, in 174 cases, with two more k-points each way in rev-vdW-DF2. Lone atoms' formation energies then moved by a mean 0.01 eV (1% of their mean size) and at most 0.14 eV, in 171 cases. The Bader charges' grid wasn't tested.", "Our DFT code, a second code with its own datasets, differed on the energies between states and tops by a mean 0.02 eV (1% of their mean size) and at most 0.14 eV, in 122 cases, and in r²SCAN+rVV10 by a mean 0.02 eV (1% of their mean size) and at most 0.15 eV, in 122 cases. It didn't repeat the formation energies.", "On lattice sites, a larger slab moved those differences in rev-vdW-DF2 by a mean 0.11 eV (13% of their mean size) and at most 0.53 eV, in 18 cases, and the formation energies by a mean 0.09 eV (5% of their mean size) and at most 0.59 eV, in 20 cases.", "Between the atoms, a larger slab moved those differences in rev-vdW-DF2 by a mean 0.08 eV (4% of their mean size) and at most 0.37 eV, in 9 cases, and the formation energies by a mean 0.05 eV (4% of their mean size) and at most 0.20 eV, in 9 cases.", "With three times the starts, on the same potential, 1 of 119 states and 1 of 15 tops were new or over 0.05 eV lower."], "sites": [{"site_under_the_outermost_atoms_Å": 0.0, "the_guest_lies": "in the site", "formation_energy_eV": {"rev-vdW-DF2": 1.64, "RPBE": 1.48, "BEEF-vdW": 1.45, "r²SCAN+rVV10": 1.85, "range": "0.40 eV, 25% of their mean size", "signs": "agree"}, "energy_over_that_at_3.2_Å_eV": {"rev-vdW-DF2": 0.48, "RPBE": 0.29, "BEEF-vdW": 0.18, "r²SCAN+rVV10": 0.49, "range": "0.31 eV, 86% of their mean size", "signs": "agree"}, "in_rev-vdW-DF2": {"move_off_the_site_Å": 0.24, "height_over_the_clean_face's_outermost_atoms_Å": 0.21, "nearest_neighbours_Å": {"Mo": [2.64, 2.64, 2.67, 2.76, 2.76, 2.92]}, "bader_charge_e": -0.64, "largest_move_of_a_film_atom_Å": 0.1, "it_and_its_neighbours_Å": "Rh 0.00 0.00 0.21; Mo -0.69 -2.41 -0.60; Mo 2.05 1.46 -0.60; Mo 0.78 -0.55 -2.29; Mo -0.68 2.00 -1.57; Mo -2.12 -0.03 -1.57; Mo 2.28 -1.62 -0.62"}}, {"site_under_the_outermost_atoms_Å": 3.2, "the_guest_lies": "in the site", "formation_energy_eV": {"rev-vdW-DF2": 1.15, "RPBE": 1.18, "BEEF-vdW": 1.27, "r²SCAN+rVV10": 1.35, "range": "0.20 eV, 16% of their mean size", "signs": "agree"}, "in_rev-vdW-DF2": {"move_off_the_site_Å": 0.03, "height_over_the_clean_face's_outermost_atoms_Å": -3.2, "nearest_neighbours_Å": {"Mo": [2.67, 2.73, 2.73, 2.75, 2.75, 2.75, 2.77, 2.77, 2.77, 2.78, 2.79, 2.79]}, "bader_charge_e": -0.9, "largest_move_of_a_film_atom_Å": 0.05, "it_and_its_neighbours_Å": "Rh 0.00 0.00 -3.20; Mo -2.07 1.47 -2.37; Mo 2.12 0.01 -1.48; Mo 0.69 -2.00 -1.48; Mo -0.61 0.43 -0.55; Mo -0.72 -2.50 -4.09; Mo 2.12 1.51 -4.09; Mo 2.14 -1.51 -4.10; Mo 0.61 2.57 -2.35; Mo -2.22 -1.43 -2.35; Mo 0.72 -0.51 -5.83; Mo -2.15 0.01 -4.98; Mo -0.72 2.02 -4.98"}}], "run_times": ["rev-vdW-DF2 single points on a crystal at several volumes in VASP, 3 runs (1 to 8 atoms): 361 to 710 s each on 16 vCPUs (AMD EPYC).", "RPBE single points on a crystal at several volumes in VASP, 3 runs (1 to 8 atoms): 23 to 120 s each on 16 vCPUs (AMD EPYC, Intel Xeon).", "BEEF-vdW single points on a crystal at several volumes in VASP, 3 runs (1 to 8 atoms): 242 to 517 s each on 16 vCPUs (AMD EPYC, Intel Xeon).", "r²SCAN+rVV10 single points on a crystal at several volumes in VASP, 3 runs (1 to 8 atoms): 82 to 455 s each on 16 vCPUs (AMD EPYC).", "a search with the learned potential PET-MAD, 3 runs (52 atoms): 34 to 41 s each on 16 vCPUs (AMD EPYC, Intel Xeon).", "rev-vdW-DF2 relaxation of a slab in VASP, with the learned potential PET-MAD choosing the steps, 4 runs (52 atoms): 652 to 1,158 s each on 16 vCPUs (AMD EPYC, Intel Xeon).", "rev-vdW-DF2 single point on a slab in VASP, with Bader's charges by critic2, 6 runs (52 atoms): 460 to 1,398 s each on 16 vCPUs (AMD EPYC, Intel Xeon).", "RPBE, BEEF-vdW and r²SCAN+rVV10 single points on a slab in VASP, 3 runs (52 atoms): 2,684 to 2,770 s each on 16 vCPUs (AMD EPYC).", "rev-vdW-DF2 test for spin in VASP, 3 runs (52 atoms): 1,137 to 2,230 s each on 16 vCPUs (AMD EPYC)."]}